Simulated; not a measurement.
{"formula": "Sr4Nb3O10(PO4)", "space_group": "P1", "property": "effective masses", "method": {"name": "r²SCAN without spin–orbit coupling or phonons, as the bare bands' conductivity masses, averaged over each edge's carriers at 300 K", "program": "The DFT code and BoltzTraP2 26.3.1", "known_error": "In our tests against HSE06 with spin–orbit coupling, r²SCAN's mean masses were 8% off for the electrons of 12 semiconductors and 13% off for the holes of nine, which were mostly too light."}, "notes": ["A carrier's mass is the harmonic mean over directions.", "The distance to the next band is the least at one k-point, among the states within 0.1 eV of the edge.", "Values are capped at 50 mₑ. A heavier mass is only rough, and the interpolation's noise can make it far too light.", "Coordinates of k are in the reciprocal axes of the conventional cell.", "The remaining notes are on the crystal's structure and ground state.", "The gap in r²SCAN is typically 20 to 30% too narrow, by our tests."], "values": {"electron_mass_mₑ": 2.8, "electron_masses_by_direction_mₑ": {"along a": 0.94, "normal to the ac plane": 43, "at 6° from the normal to the ab plane": "over 50"}, "electron_density_of_states_mass_mₑ": 5.2, "effective_density_of_conduction_states_at_300_K_per_cm3": 2.9e+20, "conduction_bottom_at": "Γ", "distance_to_the_next_conduction_band_eV": 0.33, "hole_mass_mₑ": 2.6, "hole_masses_by_direction_mₑ": {"along a": 0.86, "along b": "over 50", "normal to the ab plane": "over 50"}, "hole_density_of_states_mass_mₑ": 6.5, "effective_density_of_valence_states_at_300_K_per_cm3": 4.1e+20, "valence_top_at": "zone-boundary point k = (0.5, 0, −0.5)", "distance_to_the_next_valence_band_eV": 0.66}, "structure": {"cell": {"a": 4.076, "b": 5.677, "c": 13.172, "alpha": 95.17, "beta": 97.86, "gamma": 90.86}, "sites": [["Sr", "1a", 0, 0, 0], ["Sr", "1a", 0.1243, 0.5547, 0.2395], ["Sr", "1a", 0.2795, 0.0986, 0.5545], ["Sr", "1a", 0.8259, 0.6455, 0.7341], ["Nb", "1a", 0.5157, 0.4925, 0.0152], ["Nb", "1a", 0.6071, 0.0441, 0.2371], ["Nb", "1a", 0.7543, 0.5875, 0.4594], ["P", "1a", 0.2827, 0.1393, 0.7929], ["O", "1a", 0.0474, 0.4723, 0.027], ["O", "1a", 0.1327, 0.0244, 0.2225], ["O", "1a", 0.2208, 0.5827, 0.4385], ["O", "1a", 0.3169, 0.3544, 0.7313], ["O", "1a", 0.3655, 0.9166, 0.7264], ["O", "1a", 0.4671, 0.1961, 0.9069], ["O", "1a", 0.5308, 0.6981, 0.9185], ["O", "1a", 0.5932, 0.2045, 0.1085], ["O", "1a", 0.5918, 0.7195, 0.1338], ["O", "1a", 0.6673, 0.3316, 0.32], ["O", "1a", 0.6811, 0.8179, 0.3364], ["O", "1a", 0.7689, 0.3537, 0.5476], ["O", "1a", 0.7776, 0.8384, 0.5575], ["O", "1a", 0.9336, 0.0892, 0.8139]], "relaxed_in": "r²SCAN", "starting_structure": "a calculated one from the Alexandria database"}, "ground_state": {"method": "r²SCAN", "program": "dft", "energy_above_hull_meV_per_atom": 63, "magnetic_order": "none"}, "notes_on_the_results": {"notes": ["Electrons, whose edge lies at Γ: 0.94 mₑ along a, 42.7 normal to the ac plane and 340 at 6° from the normal to the ab plane, with a harmonic mean of 2.76. Their density-of-states mass, with all bands and valleys, is 5.16 mₑ. At the edge's own wavevector, the next band lies 0.40 eV higher. Among the states within 0.1 eV of the edge, that vertical distance falls to about 0.33 eV.", "Holes, whose edge lies at the zone-boundary point k = (0.5, 0, −0.5): 0.86 mₑ along a, 160 along b and 4800 normal to the ab plane, with a harmonic mean of 2.56. Their density-of-states mass, with all bands and valleys, is 6.48 mₑ. At the edge's own wavevector, the next band lies 0.70 eV lower. Among the states within 0.1 eV of the edge, that vertical distance falls to about 0.66 eV."]}, "run_times": {"this_property": ["r²SCAN single point with band energies, 5 runs (22 atoms, 36 k-points): from 24 s (bands at 102 k-points) to 62 s (bands at 320 k-points) on 16 vCPUs (AMD EPYC), summing to 3.9 min.", "BoltzTraP2, band interpolation and Boltzmann transport (22 atoms, 3 bands, 634 irreducible k-points): 8 s on 4 vCPUs (AMD EPYC).", "Together these used 62 vCPU-minutes."]}}